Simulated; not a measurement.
{"formula": "Ca2NCl", "space_group": "R-3m", "property": "large polarons", "method": {"name": "r²SCAN, by Fröhlich's model and Feynman's solution of it, from the band masses, the Born charges and the vibrations at Γ", "program": "our DFT code", "known_error": "In our tests on six simple semiconductors and halides, the electrons' coupling lay within 20% of the value that follows from measurements in five (listed by Devreese, arXiv:cond-mat/0004497) and was half of it in CuCl (whose measured phonon we took from memory), and holes, edges of d or f bands and compounds of Pb, Bi or Po weren't tested."}, "notes": ["Masses are in electron masses, at the polar phonons' energy from each band edge, and α is the Fröhlich coupling. The model leaves out short-range forces, which can trap a carrier whatever its α.", "Here k is in the reciprocal vectors of the cell that is given.", "The remaining notes are on the crystal's structure and ground state.", "The gap in r²SCAN is typically 20 to 30% too narrow, by our tests."], "values": {"electron_frohlich_coupling": 1.96, "electron_polaron_binding_meV": 108, "electron_polaron_mass_m_e": 0.9, "hole_frohlich_coupling": null, "hole_polaron_binding_meV": null, "hole_polaron_mass_m_e": null, "mean_longitudinal_polar_phonon_meV": 53}, "structure": {"cell": {"a": 3.647, "c": 19.728}, "sites": [["Ca", "6c", 0, 0, 0.2713], ["N", "3a", 0, 0, 0], ["Cl", "3b", 0, 0, 0.5]], "relaxed_in": "r²SCAN", "starting_structure": "a calculated one from the Materials Project"}, "ground_state": {"method": "r²SCAN", "program": "our DFT code", "energy_above_hull_meV_per_atom": 0, "magnetic_order": "none"}, "notes_on_the_results": {"notes": ["ε∞ is 4.27 and ε₀ is 12.3, and 1/ε∞ − 1/ε₀, as a mean over directions, is 0.151. The longitudinal polar modes that screen most lie between 27 and 64 meV.", "Electrons, at the zone-boundary point k = (0, 0.5, 1): the conductivity mass is 0.59, and α uses ⟨√m⟩² = 0.64. Summed over the polar modes, α is 1.96, and with a mean phonon of 53 meV the length √(ħ/2mω) is 10.6 Å. The polaron is bound by 108 meV, and its mass is 0.90. By direction and band, the masses run from about 0.44 to 1.6 or more, so one mass stands for them only roughly.", "Holes, at the zone-boundary point k = (0, 0.5, 1): the conductivity mass is 2.9, and α uses ⟨√m⟩² = 5.0. Summed over the polar modes, α is 5.49, and with a mean phonon of 53 meV the length √(ħ/2mω) is 3.8 Å. The polaron is bound by 316 meV, and its mass is 150. With the band's anisotropy, the coupling is taken to add to the polaron's mass as α = 8.75 would in a round band. By direction and band, the masses run from about 1.0 to 39 or more, so one mass stands for them only roughly. The polaron's mass is unsure, since at so strong a coupling it rises steeply with any error in α, and the carrier may trap itself. None of these numbers for the holes counts as a value, since in r²SCAN another valley at Γ, or a flat stretch of the band, lies within 0.05 eV of their edge, and the model leaves that out.", "The remaining notes are on the crystal's structure and ground state.", "An estimate puts this formula's other structure higher. It rests on a stored DFT result in ABINIT's r²SCAN, shifted by a fit to the scale of our DFT code's r²SCAN. Only the shift depends on a structure that a learned potential relaxed."]}, "run_times": {"this_property": ["Our DFT code, r²SCAN DFPT Γ-point phonons, permittivity and Born charges with their ground state (4 atoms, 242 k-points, further k-points of its own for the field's response): 20 s on 4 vCPUs (AMD EPYC).", "Our DFT code, r²SCAN single point with band energies, 4 runs (4 atoms, 196 k-points): from 5 s to 6 s (both of those: bands at 3 k-points) on 4 vCPUs (AMD EPYC), summing to 22 s.", "Together these used 2.8 vCPU-minutes."]}}